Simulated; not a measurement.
{"formula": "Y3Rh8Pd", "space_group": "R3m", "property": "magnetic ground state among collinear orders", "method": {"name": "r²SCAN", "program": "dft", "known_error": "On metals with no moment on V to Ni or in an f shell in our tests, it told rightly whether a magnet has a net moment or is an antiferromagnet in 4 of 7, gave moments to 7 of 18 that have no magnetic order, and made weak magnets' moments several times too large. Its competing phases and elements may have used any of our builds. Put on one zero, their energies agreed within 0.13 meV per atom in nine of ten, but about one magnetic run in fifty ended in another state."}, "notes": ["The moments are spins alone, and a site's is that within a sphere whose radius is about 0.4 of its atom's shortest bond.", "A label such as Rh1 counts that element's sites, in the structure's order."], "caution": "Some of these results are doubtful; see the notes after them.", "structure": {"cell": {"a": 5.249, "c": 25.712}, "sites": [["Y", "3a", 0, 0, 0], ["Y", "3a", 0, 0, 0.1309], ["Y", "3a", 0, 0, 0.5179], ["Rh", "3a", 0, 0, 0.3183], ["Rh", "3a", 0, 0, 0.8189], ["Rh", "9b", 0.1669, 0.8331, 0.4015], ["Rh", "9b", 0.167, 0.833, 0.9027], ["Pd", "3a", 0, 0, 0.64]], "relaxed_in": "r²SCAN", "starting_structure": "a calculated one from the Alexandria database"}, "values": {"magnetic_order": "ferromagnetic", "kind_of_order_is_decided_in_this_method": false, "net_moment_μB_per_formula_unit": 0.64, "magnetisation_T": 0.037, "site_moments_μB": {"Rh1": 0.06, "Rh2": 0.03, "Rh3": 0.17, "Pd": 0.08}, "spin_polarisation_at_fermi_level_percent": -23, "list_of_orders": [{"order": "spins opposed in all of the Rh3–Rh3 pairs at 8.70 Å", "energy_meV_per_magnetic_atom": -0.3}, {"order": "parallel spins", "energy_meV_per_magnetic_atom": 0}, {"order": "no moments", "energy_meV_per_magnetic_atom": 1.3}]}, "ground_state": {"method": "r²SCAN", "program": "dft", "energy_above_hull_meV_per_atom": 59}, "notes_on_the_results": {"notes": ["By their coarse meshes of k-points, the list's energies can be several meV off.", "The polarisation is averaged over about 0.1 eV, and is negative since it favours the minority spin.", "The magnetic order is undecided, since the lowest states are too close to rank with confidence. One of them has opposed spins and no net moment, and the values are for another. DFT often gives a metal weak moments that the real one lacks, so this one's may not be real.", "This is the lowest state found from seven collinear starts. The list's distances and energies, per magnetic atom, are from rougher runs with fewer k-points, on the structure relaxed from parallel spins. With the full k-points, and relaxed only where that promised a gain, the best other state lies 0.1 meV per magnetic atom higher. The atoms that count as magnetic here are 3/8 of the Rh."]}}